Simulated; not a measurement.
{"formula": "Mn3CrS6", "space_group": "R-3", "property": "surface energy and work function", "of": {"face": "(0 0 0 1)", "termination": "half a plane of Cr, with 3 S at 1.49 Å beneath it as cut"}, "method": {"name": "r²SCAN on a slab", "program": "dft", "known_error": "In our r²SCAN tests on four faces of Fe and Ni, work functions were 0.25 to 1.0 eV too low, and Fe's mean surface energy matched measurement; other magnets' are untested."}, "notes": ["The slab was started in the crystal's magnetic order, and no other was tried at the face.", "The surface stress is rough: in our test on one face of a metal, it went from 0.8 to 1.9 N/m with the mesh and the thickness.", "The moments are sizes, for each element's outermost atoms, however deep those lie. Each is within a sphere whose radius is about 0.4 of its atom's shortest bond, so a change in that bond at the face changes the value by that alone.", "The cut leaves half of one plane on each side, and a face that ends in a whole plane can have very different values.", "The cut breaks 9.4 Cr–S (2.43 Å) and 3.1 Mn–Cr (3.03 Å) bonds per nm², for the two new faces together.", "The slab is bare and stoichiometric. A learned potential (PET-OMat) chose its cut and starting positions, from which r²SCAN relaxed it. A reconstruction may have been missed, and no other thickness was tried.", "The remaining notes are on the crystal's structure and ground state.", "Without a U, r²SCAN can turn an insulating sulfide or selenide with moments into a metal, as r²SCAN did GaV₄S₈ in our tests, though most such metals had no gap in HSE06 either.", "r²SCAN can give a metal moments that are too large, or that the real one lacks, and can choose the wrong order."], "caution": "Some of these results are doubtful; see the notes after them.", "values": {"surface_energy_J_per_m2": 0.61, "work_function_eV": 4.6, "tensile_surface_stress_averaged_over_directions_N_per_m": 0.3, "outer_atoms_move_out_from_slab_middle_A": {"Cr": -0.35}, "moment_within_spheres_of_topmost_atoms_μB": {"Cr": 3.13, "Mn": 3.48}, "their_moment_within_spheres_in_the_crystal_μB": {"Cr": 3.04, "Mn": 3.65}}, "structure": {"cell": {"a": 6.081, "c": 17.095}, "sites": [["Mn", "3a", 0, 0, 0], ["Mn", "6c", 0, 0, 0.323], ["Cr", "3b", 0, 0, 0.5], ["S", "18f", 0.0031, 0.3176, 0.5873]], "relaxed_in": "r²SCAN", "starting_structure": "a calculated one from the Alexandria database", "slab": {"atoms": 40, "thickness_A": 11.4, "surface_cell": {"a": 6.08, "b": 10.53, "gamma": 90.0}}}, "ground_state": {"method": "r²SCAN", "program": "dft", "energy_above_hull_meV_per_atom": 72, "magnetic_order": "ferromagnetic"}, "notes_on_the_results": {"notes": ["Another cut of this face gives 0.65 J/m², as the mean of its two sides.", "Another cut of this face, which the learned potential puts about as low or lower, wasn't calculated to the end or failed a check.", "The remaining notes are on the crystal's structure and ground state.", "The Mn ions lie on a symmetry axis and, by a rough count from the net moment, may have their d level partly filled, and no run started from a Jahn–Teller distortion that alternates from ion to ion. So r²SCAN could have missed a gap that needs such a distortion, or an order of the orbitals or charges."]}, "run_times": {"this_property": ["The learned potential PET-OMat, first guess at the structure, which DFT may not use (10 atoms): 11 s on 4 vCPUs (AMD EPYC).", "The learned potential PET-OMat, screening and relaxations of candidate slabs, 3 runs (at most 96 atoms): from 36 s (1 face) to 3.9 min (14 faces) on 16 vCPUs, summing to 6.0 min.", "r²SCAN relaxation in a fixed cell, 5 runs (spin-polarised, cell with vacuum): from 29 s (20 atoms, 36 k-points, 6 steps) to 3.0 min (60 atoms, 18 k-points, 6 steps) on 16 vCPUs (AMD EPYC), summing to 9.9 min.", "r²SCAN single point, 9 runs (spin-polarised): from 21 s (20 atoms, 81 k-points, cell with vacuum) to 3.5 min (60 atoms, 36 k-points, cell with vacuum) on 16 vCPUs (AMD EPYC), summing to 16 min.", "Together these used 8.4 vCPU-hours.", "These runs were for 5 cuts of its faces together."]}}